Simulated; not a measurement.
{"formula": "CsYVCl6", "space_group": "P312", "property": "Bader charges", "method": {"name": "r²SCAN+U+rVV10 (U = 1 eV on V), with Bader's analysis of the density", "program": "our DFT code", "known_error": "In our tests on over 100 crystals, our DFT code's and VASP's mean charges of an element differed by 0.01 e in the median, and by about 0.3 e at most, in perchlorates, where our DFT code's match a calculation with all the electrons."}, "notes": ["A Bader charge is not an oxidation state: in a salt it's usually smaller, and in an alloy it also counts how the atoms share the space.", "Our own script averages the atoms' charges, and gives any maximum of the density on a bond between two like atoms of a non-metal or metalloid to those atoms.", "The remaining notes are on the crystal's structure and ground state.", "In our tests on five chlorides and bromides, the gap in r²SCAN with a U was up to 1.5 eV too narrow.", "r²SCAN+U+rVV10 can choose the wrong magnetic order, or give one to a crystal that really has none."], "caution": "The crystal's structure or ground state is in some doubt; see the notes after the results.", "structure": {"cell": {"a": 6.61, "c": 7.81}, "sites": [["Cs", "1a", 0, 0, 0], ["Y", "1d", "1/3", "2/3", 0.5], ["V", "1f", "2/3", "1/3", 0.5], ["Cl", "6l", 0.3721, 0.0154, 0.3115]], "relaxed_in": "r²SCAN+U+rVV10 (U = 1 eV on V)", "starting_structure": "a calculated one from the Alexandria database"}, "values": {"mean_charges_e": {"Cs": 0.9, "Y": 2.18, "V": 1.45, "Cl": -0.76}, "mean_basin_volumes_Å3": {"Cs": 38.7, "Y": 13.9, "V": 11.4, "Cl": 33.0}}, "ground_state": {"method": "r²SCAN+U+rVV10", "program": "our DFT code", "energy_above_hull_meV_per_atom": 52, "magnetic_order": "ferromagnetic", "kind_of_order_is_decided_in_this_method": false}, "notes_on_the_results": {"notes": ["The basins leave out 11% of the cell, where the density is under 0.001 electrons per bohr³.", "The remaining notes are on the crystal's structure and ground state.", "The magnetic order is undecided, since the lowest states are too close to rank with confidence."]}, "run_times": {"this_property": ["Our DFT code, r²SCAN+U+rVV10 single point with Bader charges (9 atoms, 150 k-points, spin-polarised): 33 s on 4 vCPUs (AMD EPYC)."]}}